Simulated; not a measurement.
{"formula": "Sc3PdGa3", "space_group": "C2/m", "property": "plasma frequency and Fermi velocity", "method": {"name": "r²SCAN", "program": "The DFT code and BoltzTraP2 26.3.1", "known_error": "In our tests on 28 metals, its plasma frequencies missed the measured ones by 13% in the median and were mostly too high, most of all in the magnets Fe and FeSn, at 1.7 and 2.6 times the measured."}, "notes": ["BoltzTraP2 interpolated the bands from 614 irreducible k-points. The sums over the Fermi surface are at 300 K, without spin–orbit coupling. The plasma frequency is Drude's, unscreened. All electrons are taken to have one mean free path λ, which isn't calculated. Correlations that make electrons heavier are left out."], "structure": {"cell": {"a": 10.135, "b": 4.126, "c": 13.443, "beta": 108.92}, "sites": [["Sc", "4i", 0.0281, 0, 0.38], ["Sc", "4i", 0.105, 0, 0.9255], ["Sc", "4i", 0.2305, 0, 0.2287], ["Pd", "4i", 0.2601, 0, 0.6128], ["Ga", "4i", 0.3682, 0, 0.4585], ["Ga", "4i", 0.3872, 0, 0.9245], ["Ga", "4i", 0.4833, 0, 0.7718]], "relaxed_in": "r²SCAN", "starting_structure": "a calculated one from the Alexandria database"}, "values": {"plasma_frequency_eV": 2.8, "rms_fermi_velocity_1e5_m_per_s": 3.48, "resistivity_times_mean_free_path_1e-16_ohm_m2": 23.5, "lowest_plasma_frequency_eV": 1.76, "highest_plasma_frequency_eV": 3.83, "resistivity_times_mean_free_path_along_best_axis_1e-16_ohm_m2": 13.5, "resistivity_times_mean_free_path_along_worst_axis_1e-16_ohm_m2": 46.6}, "ground_state": {"method": "r²SCAN", "program": "dft", "energy_above_hull_meV_per_atom": 15, "magnetic_order": "none"}, "notes_on_the_results": {"notes": ["The plasma frequency is 3.83 eV along b, 2.38 at 6° from a and 1.76 at 6° from the normal to the ab plane, with a root mean square of 2.80. On their own k-mesh, these sums have 0.47 states per eV and atom at the Fermi level.", "The resistivity times λ is 13.5 × 10⁻¹⁶ Ω m² along b, 31.1 at 13° from a and 46.6 at 13° from the normal to the ab plane, with a harmonic mean of 23.5."]}, "run_times": {"this_property": ["r²SCAN single point with band energies, 5 runs (14 atoms, 200 k-points): from 18 s (bands at 82 k-points) to 40 s (bands at 614 k-points) on 16 vCPUs (AMD EPYC), summing to 2.6 min.", "BoltzTraP2, band interpolation and Boltzmann transport, 3 runs (14 atoms): from 4 s (11 bands, 82 irreducible k-points) to 6 s (12 bands, 614 irreducible k-points) on 4 vCPUs (AMD EPYC), summing to 14 s.", "Together these used 43 vCPU-minutes."]}}